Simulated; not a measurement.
{"formula": "CrCo5Ir6", "space_group": "Immm", "property": "orbital make-up of the electronic states", "method": {"name": "r²SCAN, with Löwdin's projections of the states", "program": "our DFT code", "known_error": "In our tests on 61 crystals, our DFT code and VASP agreed within 0.05 eV on a centre and 1 point on a share nine times in ten, but another choice of orbitals often changes a share by 10 to 60% of itself, and typically moves a centre by 0.1 eV, or by 0.3 for an early metal's d and 0.7 for a metal's p."}, "notes": ["Our DFT code projects the states on free atoms' orbitals, made orthogonal by Löwdin's method, and our own script averages over energy, so counts and shares are approximate.", "A shell's centre is the mean energy of the middle 80% of its filled states, over all its element's atoms, and its marks are the means around their 10% and 90% points. Its count includes its share of the bonds, so a formally empty shell has one too.", "Energies are from the Fermi level, and states are counted down to −12 eV, or −17 for Cr 3d. A shell may have gaps between its marks, so its centre is a mean and needn't be a level. Weight in a distant band can pull a mark far out, and the centre too.", "Densities of states are of both spins, and are converged to about 5%, except beside narrow peaks and in dips. Those at the Fermi level are averaged over about 0.1 eV, so beside a steep edge they take in its tail.", "The rest of the states lies in shells that aren't named, such as most elements' outer s, or in no orbital, as between the atoms. Most metals' empty p shells aren't projected on, so their neighbours' counts and shares take in part of that weight.", "These states are calculated without spin–orbit coupling, which would split Ir 5d.", "The remaining notes are on the crystal's structure and ground state.", "r²SCAN puts the magnetic metals Cr, Fe and Co too low in energy beside many of their compounds, so one that has been made can seem unstable, most of all where that element is among its competing phases.", "r²SCAN can give a metal moments that are too large, or that the real one lacks, and can choose the wrong order."], "values": {"filled_shells": {"Cr 3d": {"electrons_per_atom": 5.0, "centre_eV": -2.45, "lower_mark_eV": -5.4, "upper_mark_eV": -0.6}, "Co 3d": {"electrons_per_atom": 7.6, "centre_eV": -2.79, "lower_mark_eV": -5.2, "upper_mark_eV": -0.6}, "Ir 5d": {"electrons_per_atom": 8.0, "centre_eV": -3.46, "lower_mark_eV": -6.0, "upper_mark_eV": -0.7}}, "states_at_the_fermi_level_per_eV_per_atom": 1.04, "mean_states_per_eV_per_atom_in_ranges_from_the_fermi_level": {"−1.5 to 0 eV": 1.26, "−0.3 to 0 eV": 1.25, "0 to 0.3 eV": 0.91, "0 to 1.5 eV": 0.96}, "shares_at_the_fermi_level_percent": {"Co 3d": 49, "Ir 5d": 40, "Cr 3d": 4, "the rest": 7}, "states_at_the_fermi_level_per_eV_per_atom_of_its_element": {"Cr 3d": 0.56, "Co 3d": 1.22, "Ir 5d": 0.83}}, "structure": {"cell": {"a": 3.8, "b": 7.192, "c": 11.326}, "sites": [["Cr", "2a", 0, 0, 0], ["Co", "2d", 0.5, 0, 0.5], ["Co", "4i", 0, 0, 0.3327], ["Co", "4j", 0.5, 0, 0.1679], ["Ir", "4h", 0, 0.2483, 0.5], ["Ir", "8l", 0, 0.2499, 0.1671]], "relaxed_in": "r²SCAN", "starting_structure": "a calculated one from the Alexandria database"}, "ground_state": {"method": "r²SCAN", "program": "our DFT code", "energy_above_hull_meV_per_atom": 103, "magnetic_order": "ferrimagnetic"}, "notes_on_the_results": {"notes": ["Within 1.5 eV of the Fermi level the density of states, per eV and atom and averaged over about 0.1 eV, is highest (1.38) at −0.30 eV. Within 1.5 eV of the Fermi level it is lowest (0.77) at +0.35 eV."]}, "run_times": {"this_property": ["Our DFT code, r²SCAN single point with density of states (12 atoms, 11×11×11 k-mesh, 20×20×20 k-mesh for the density of states, spin-polarised): 7.3 min on 16 vCPUs (Intel Xeon)."]}}